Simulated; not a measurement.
{"formula": "KLiYF5", "space_group": "P2_1/c", "property": "large polarons", "method": {"name": "r²SCAN, by Fröhlich's model and Feynman's solution of it, from the band masses, the Born charges and the vibrations at Γ", "program": "dft", "known_error": "In our tests on six simple semiconductors and halides, the electrons' coupling lay within 20% of the value that follows from measurements in five (listed by Devreese, arXiv:cond-mat/0004497) and was half of it in CuCl (whose measured phonon we took from memory), and holes, edges of d or f bands and compounds of Pb, Bi or Po weren't tested."}, "notes": ["Masses are in electron masses, at the polar phonons' energy from each band edge, and α is the Fröhlich coupling. The model leaves out short-range forces, which can trap a carrier whatever its α.", "Here k is in the reciprocal vectors of the cell that is given.", "The remaining notes are on the crystal's structure and ground state.", "The gap of a halide in r²SCAN is typically 25 to 35% too narrow, by our tests."], "structure": {"cell": {"a": 6.447, "b": 11.697, "c": 6.269, "beta": 113.58}, "sites": [["K", "4e", 0.0551, 0.1508, 0.0408], ["Li", "4e", 0.4394, 0.745, 0.5391], ["Y", "4e", 0.3176, 0.5026, 0.18], ["F", "4e", 0.044, 0.5095, 0.8249], ["F", "4e", 0.276, 0.6966, 0.2218], ["F", "4e", 0.2908, 0.175, 0.7834], ["F", "4e", 0.3345, 0.5331, 0.549], ["F", "4e", 0.4619, 0.1058, 0.4627]], "relaxed_in": "r²SCAN", "starting_structure": "a measured one from the Crystallography Open Database"}, "values": {"electron_frohlich_coupling": 4.21, "electron_polaron_binding_meV": 235, "electron_polaron_mass_m_e": 1.8, "hole_frohlich_coupling": null, "hole_polaron_binding_meV": null, "hole_polaron_mass_m_e": null, "mean_longitudinal_polar_phonon_meV": 52}, "ground_state": {"method": "r²SCAN", "program": "dft", "energy_above_hull_meV_per_atom": 0, "magnetic_order": "none"}, "notes_on_the_results": {"notes": ["ε∞ is 2.14 and ε₀ is 6.64, and 1/ε∞ − 1/ε₀, as a mean over directions, is 0.317. The longitudinal polar modes that screen most lie between 25 and 71 meV.", "Electrons, at Γ: the conductivity mass is 0.65, and α uses ⟨√m⟩² = 0.65. Summed over the polar modes, α is 4.21, and with a mean phonon of 52 meV the length √(ħ/2mω) is 10.6 Å. The polaron is bound by 235 meV, and its mass is 1.8.", "Holes, at a point near k = (0.16, 0.23, 0.21): the conductivity mass is 5.6, and α uses ⟨√m⟩² = 9.1, over 2 bands. Summed over the polar modes, α is 15.85, and with a mean phonon of 52 meV the length √(ħ/2mω) is 2.8 Å. The polaron is bound by 1540 meV, and its mass is 43000. With the band's anisotropy, the coupling is taken to add to the polaron's mass as α = 25.41 would in a round band. The bands' mixing, which is left out, would make the polaron heavier. By direction and band, the masses run from about 1.9 to 58 or more, so one mass stands for them only roughly. The polaron's binding and mass are unsure, since so strongly coupled a carrier may well trap itself and hop, which a large polaron's model doesn't describe. None of these numbers for the holes counts as a value, since in r²SCAN another valley at a point near k = (0.49, 0, −0.49), or a flat stretch of the band, lies within 0.05 eV of their edge, and the model leaves that out."]}, "run_times": {"this_property": ["r²SCAN DFPT Γ-point phonons, permittivity and Born charges with their ground state (32 atoms, 24 k-points, further k-points of its own for the field's response): 87 s on 16 vCPUs (AMD EPYC).", "r²SCAN single point with band energies, 4 runs (32 atoms, 24 k-points): from 6 s (bands at 11 k-points) to 52 s (bands at 393 k-points) on 16 vCPUs (AMD EPYC), summing to 91 s.", "r²SCAN single point with band energies (32 atoms, 24 k-points, bands at 1 k-point): 14 s on 4 vCPUs (AMD EPYC).", "Together these used 48 vCPU-minutes."]}}